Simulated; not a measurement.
{"formula": "Co4PdS8", "space_group": "C2/m", "property": "electric field gradients and quadrupole couplings", "method": {"name": "r²SCAN", "program": "dft", "known_error": "In our tests on 74 crystals, 83 quadrupole couplings of various elements lay typically 10% from the measured ones, and within 25% four times in five, though small ones can be far off."}, "notes": ["The gradients are for atoms at rest. Vzz is the tensor's principal value of largest size. A coupling is the size of eQVzz/h, for the isotope's tabulated quadrupole moment Q (Stone, IAEA, INDC(NDS)-0833, 2021). A site's number counts its element's sites in the structure's order."], "caution": "Some of these results are doubtful; see the notes after them.", "structure": {"cell": {"a": 10.799, "b": 6.652, "c": 7.8, "beta": 132.51}, "sites": [["Co", "4g", 0, 0.269, 0], ["Co", "4i", 0.272, 0, 0.5099], ["Pd", "2c", 0, 0, 0.5], ["S", "4i", 0.011, 0, 0.8234], ["S", "4i", 0.4656, 0, 0.166], ["S", "8j", 0.226, 0.2416, 0.6702]], "relaxed_in": "r²SCAN", "starting_structure": "a calculated one from the Alexandria database"}, "values": {"sites": {"Co1": {"Vzz_1e21_V_per_m2": 2.77, "asymmetry": 0.25, "Vzz_axis": "at 48° to its shortest bond (to S)", "isotope": "59Co", "quadrupole_coupling_size_MHz": 28.1, "highest_NQR_line_MHz": 5.99}, "Co2": {"Vzz_1e21_V_per_m2": -2.1, "asymmetry": 0.27, "Vzz_axis": "at 24° to its shortest bond (to S)", "isotope": "59Co", "quadrupole_coupling_size_MHz": 21.3, "highest_NQR_line_MHz": 4.54}, "Pd": {"Vzz_1e21_V_per_m2": null}, "S1": {"Vzz_1e21_V_per_m2": 8.83, "asymmetry": 0.35, "isotope": "33S", "quadrupole_coupling_size_MHz": 14.8, "highest_NQR_line_MHz": 7.55}, "S2": {"Vzz_1e21_V_per_m2": -4.61, "asymmetry": 0.52, "isotope": "33S", "quadrupole_coupling_size_MHz": 7.73, "highest_NQR_line_MHz": 4.04}, "S3": {"Vzz_1e21_V_per_m2": 6.84, "asymmetry": 0.19, "isotope": "33S", "quadrupole_coupling_size_MHz": 11.5, "highest_NQR_line_MHz": 5.77}}}, "ground_state": {"method": "r²SCAN", "program": "dft", "energy_above_hull_meV_per_atom": 70, "magnetic_order": "none"}, "notes_on_the_results": {"notes": ["In 10²¹ V/m², Vzz comes out as −2.9 (asymmetry 0.39) at Pd. That isn't given as a value, since it's what is left of large parts that cancel, on which our codes have disagreed.", "By Löwdin's projections, Co1's d orbitals hold 7.75 electrons, and dxy + dx²−y² − (dxz + dyz)/2 − dz² is +0.07, with z along the axis of Vzz; Co2's d orbitals hold 7.77 electrons, and dxy + dx²−y² − (dxz + dyz)/2 − dz² is 0.00, with z along the axis of Vzz. These counts move charge from anions to cations, so they compare only between sites with like neighbours, and to about 0.03 electron. A positive imbalance makes Vzz more positive, but uneven p orbitals, which aren't counted, often outweigh it.", "At S1, S2 and S3, a coarser mesh of k-points may change the gradient by up to a quarter, or by 0.04 × 10²¹ V/m² where it is small."]}, "run_times": {"this_property": ["r²SCAN single point with electric field gradients, 2 runs (13 atoms): 11 s (448 k-points) and 22 s (10×10×10 k-mesh) on 16 vCPUs (AMD EPYC).", "r²SCAN single point (13 atoms, 448 k-points): 17 s on 16 vCPUs (AMD EPYC).", "Together these used 13 vCPU-minutes."]}}